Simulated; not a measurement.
{"formula": "Y2ZnO4", "space_group": "C2/m", "property": "point defect", "of": {"defect": "Y on Zn's site"}, "method": {"name": "r²SCAN supercell at one k-point, searched from several starting structures in PBEsol, corrected for its size, and set against HSE06's band edges", "program": "VASP 6.6.1, with our DFT code for the band edges and the permittivity, and pydefect 0.10.1 for the correction"}, "notes": ["Charges from +1 to −3 were calculated, in a supercell of 70 atoms whose images lie 9.7 Å apart. There, at one mean-value k-point, away from Γ, VASP relaxed 20 defect structures with PBEsol, and then, with r²SCAN, the best at each charge that the defect held. A relaxation stops, often at its first step in the second functional, once it is predicted to gain under 4 meV more in the first or 8 meV in the second, and that gain is counted. One that runs out of steps may have up to 50 meV left. The size correction (after Kumagai and Oba) uses a static permittivity of 11 to 25 by axis.", "The remaining notes are on the crystal's structure and ground state.", "The gap in r²SCAN is typically 20 to 30% too narrow, by our tests."], "caution": "Some of these results are doubtful; see the notes after them.", "structure": {"cell": {"a": 13.357, "b": 3.541, "c": 9.724, "beta": 121.08}, "sites": [["Y", "4i", 0.1132, 0, 0.4517], ["Y", "4i", 0.3433, 0, 0.1874], ["Zn", "4i", 0.349, 0, 0.7898], ["O", "4i", 0.0809, 0, 0.6544], ["O", "4i", 0.2548, 0, 0.3677], ["O", "4i", 0.298, 0, 0.9326], ["O", "4i", 0.4546, 0, 0.7211]], "relaxed_in": "r²SCAN", "starting_structure": "a guess, made by putting other elements into another crystal's structure, and relaxing or resizing it with learned potentials"}, "values": {"host_band_gap_eV": 4.63, "stable_charges": [1, -1, -2, -3], "transition_levels": [{"charges": "+1/-1", "above_valence_band_eV": 3.4, "below_conduction_band_eV": 1.23}, {"charges": "-1/-2", "above_valence_band_eV": 3.44, "below_conduction_band_eV": 1.19}, {"charges": "-2/-3", "above_valence_band_eV": 3.56, "below_conduction_band_eV": 1.07}], "formation_energy_with_fermi_level_at_valence_band_top_eV": {"+1": -1.48, "0": 2.05, "-1": 5.32, "-2": 8.76, "-3": 12.33}, "formation_energy_with_fermi_level_in_mid_gap_eV": 0.84, "growth_for_these_energies": {"favours_the_defect": "most", "chemical_potentials_from_elements_at_0_K_eV": {"Y": -4.77, "Zn": 0.0}, "in_equilibrium_with": ["the phases into which the crystal would decompose, in its place", "elemental Zn", "solid Y₂O₃ from the Materials Project", "solid ZnO from the Materials Project"]}, "opposite_growth": {"chemical_potentials_from_elements_at_0_K_eV": {"Y": -8.03, "Zn": -2.17}, "in_equilibrium_with": ["the phases into which the crystal would decompose, in its place", "O₂ gas at 1000 K and 1 bar", "solid Y₂O₃ from the Materials Project", "solid ZnO from the Materials Project"], "adds_to_formation_energy_eV": 1.09}, "unpaired_electrons": {"+1": 0, "-1": 0, "-2": 1, "-3": 0}, "capture_of_a_carrier": {"charge_before": -1, "captures": "hole", "zero_phonon_line_eV": 3.28, "relaxation_energy_eV": 1.3, "mean_phonon_energy_meV": 40, "huang_rhys_factor": null, "classical_barrier_to_nonradiative_capture_eV": 0.76, "emission_peak_if_radiative_eV": 1.98, "emission_width_at_300_K_eV": 0.67}}, "ground_state": {"method": "r²SCAN", "program": "our DFT code", "energy_above_hull_meV_per_atom": 63, "magnetic_order": "none"}, "notes_on_the_results": {"notes": ["Aligned by the mean electrostatic potential, HSE06's valence-band top lies 0.76 eV below r²SCAN's, and its conduction-band bottom 0.33 eV above r²SCAN's, whose gap is 3.53 eV with the supercell's settings. Unless it is said below, a deep level stays put while those edges move, so its depth changes by that edge's shift.", "The level (+1/−1) takes more than one electron at once (negative U), and there the charge 0 lies 0.12 eV higher.", "At a charge of +1, it has 4 O at 2.07 to 2.38 Å, where Zn had 3 O at 1.83 to 2.28 Å, and lies 1.3 Å off the site, and one O atom has moved 0.7 Å towards the defect's site. At a charge of −1, it has 4 O at 2.10 to 2.30 Å, where Zn had 4 O at 1.83 to 2.28 Å, and lies 0.5 Å off the site, and one Zn atom has moved 1.2 Å towards the defect's site. At a charge of −2, with one unpaired electron and 62% of the atoms' spin on one Y, two Zn and two O, it has 4 O at 2.15 to 2.37 Å, where Zn had 3 O at 1.83 to 2.28 Å, and lies 1.4 Å off the site, and one Zn atom has moved 1.5 Å away from the defect's site. At a charge of −3, it has 4 O at 2.14 to 2.39 Å, where Zn had 3 O at 1.83 to 2.28 Å, and lies 1.4 Å off the site, and one Zn atom has moved 1.3 Å away from the defect's site.", "These energies put the crystal 63 meV per atom above its competing phases of other formulas, so it is taken as level with them, which narrows the chemical potentials' range or fixes them.", "At a charge of −1 the defect can capture a hole from the valence-band top, which frees 3.28 eV. The atoms then move, by 19.7 amu^½ Å in mass-weighted distance, and give 1.30 eV to phonons, so the emission peaks at 1.98 eV. Of that relaxation, 0.32 eV is the correction for the cell's size, mostly for the ions' polarisation beyond it. The motion and its forces are only those within the cell. By the forces that set off that motion, the phonons' mean energy is 40 meV, and so the Huang–Rhys factor is 32. That makes the band 0.54 eV wide at half its height in the cold, and 0.67 eV at 300 K. The two states' parabolas cross 0.76 eV up, which is the classical barrier to capture without light. Any error in HSE06's gap passes into these energies. This capture is at the level (0/−1), 3.28 eV above the valence-band top and 1.35 eV below the conduction-band bottom. That isn't among the levels above, since the state at a charge of 0 misses being stable by 0.12 eV where it comes nearest. In that state, with one unpaired electron, it has 4 O at 2.12 to 2.35 Å, where Zn had 3 O at 1.83 to 2.28 Å, and lies 1.4 Å off the site, and one Zn atom has moved 1.0 Å away from the defect's site. Stiff modes rule the phonons' mean energy, and far softer ones the atoms' motion, so that Huang–Rhys factor can't be trusted. The hole is taken from its band's edge, though by this method it first traps itself in this crystal, by 0.57 eV, which would lower the zero-phonon line by as much. In our tests in GaN, this method's emission peaks were 0.15 to 0.9 eV too low.", "At a charge of −3 at least one starting structure didn't settle, or rearranged the whole cell, and is left out.", "O₂ is taken as no richer than at 1000 K and 1 bar, and all else is at 0 K. With the Fermi level less than 1.48 eV above the valence-band top, or less than 0.52 eV below the conduction-band bottom, its energy is below zero, so it would form until it had pushed the Fermi level back. No growth is in equilibrium with so unstable a crystal. Its own atoms' chemical potentials are on average 0.06 eV higher than those that are used, and one element's may be many times that, which would shift the formation energies, but not the levels.", "By this method, the last electron at a charge of −3 is bound hardly more deeply, if at all, than one that traps itself in the perfect crystal, which gains 0.98 eV with its self-interaction avoided. So it may belong or pass to the host, and that charge may not be stable. The charge −2 is stable by only 0.06 eV, which is within this method's error, so it may not be stable at all. This Y has its usual valence at a charge of +1, so at −1, −2 and −3 the last electrons may be trapped on the host's atoms beside it. Only the nearest neighbours are listed, so longer bonds may be left out. Where Y has a partly filled d shell, its levels are less sure, since r²SCAN misplaces such a shell. HSE06 often makes so wide a gap too narrow, by a few tenths of an eV or, in the widest, by over 2 eV, so levels may lie further from one edge or both than is given, and one just inside the true gap may be missed. The edges' error also passes into the formation energies of charged states, and of those with a shallow or localised carrier."], "on_the_method": {"known_error": "This sort of defect wasn't checked systematically, but donors' levels deeper than 0.1 eV were 0.4 eV from measured ones on average, and anion vacancies' 0.6 eV; formation energies were 0.5 eV off for Schottky and Frenkel pairs, nearly all in halides, and a like calculation of neutral oxygen vacancies was 0.8 eV off."}}, "run_times": {"this_property": ["Our DFT code, r²SCAN single point (14 atoms, 54 k-points): 9 s on 4 vCPUs (Intel Xeon).", "Our DFT code, HSE06 single point with band energies (14 atoms, 36 k-points, bands at 2 k-points): 43 s on 16 vCPUs (Intel Xeon).", "Our DFT code, r²SCAN single point with band energies (14 atoms, 108 k-points, bands at 4 k-points): 16 s on 4 vCPUs (Intel Xeon).", "Our DFT code, r²SCAN DFPT Γ-point phonons, permittivity and Born charges with their ground state (14 atoms, 54 k-points, further k-points of its own for the field's response): 34 s on 16 vCPUs (AMD EPYC).", "pydefect, finite-size charge corrections, 21 runs: 2 to 3 s each on 4 vCPUs, summing to 43 s.", "Its runs, timed or not, include those on the perfect crystal, and any on an element, but not those behind its hull of competing phases."]}}